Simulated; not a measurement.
{"property": "hyperfine couplings of a paramagnetic defect, as ESR and ENDOR would see them", "host": "4H-SiC", "formula": "SiC", "defect": "S on a site of C next to an interstitial F", "symbol": "S_C–F_i", "charge": 0, "spin_S": "1/2", "lies_on": "the hexagonal site of C", "method": "Every coupling is calculated by DFT, and not measured, in the plane-wave PAW program VASP 6.6.1 (a patched build), with the tensors as in Szász, Hornos, Marsman and Gali (Phys. Rev. B 88, 075202). Each is under its method's name: the screened hybrid HSE06; DD-PBE0, an unscreened hybrid with a share of 1/ε∞ = 0.151 of exact exchange (with ε∞ from r²SCAN in our DFT code); the meta-GGA r²SCAN; or the GGA PBEsol. With less exact exchange a trapped carrier tends to spread further. The cell has 160 sites, on r²SCAN's lattice from our DFT code, with the Γ point alone, a cutoff of 400 eV and the PAW files C, F, S_GW and Si_GW. The starting structure and the spin came from an earlier search over sites, shapes and spins, in r²SCAN and HSE06 in our DFT code. HSE06 relaxed it at that spin, aiming at forces under 0.05 eV/Å. Each method was then made self-consistent at that one structure and spin, from HSE06's orbitals. To show the one k-point's error, which is probably smaller in the hybrids, PBEsol was also run on a 2×2×2 Monkhorst–Pack mesh. The contact term includes VASP's perturbative term for the core's polarisation at C and F, which VASP finds with a GGA's potential in every method. It leaves out the frozen core's polarisation at S and Si. The calculation is scalar-relativistic, with no spin–orbit coupling, and so has no g shift and no orbital term. It has no vibrations either. Nuclear spins, moments and abundances are from EasySpin's table, after Stone (IAEA INDC(NDS)-0658 and 0650).", "lab_check": "For nuclei other than transition-metal guests' own, the method passed its check against 73 measured couplings of 45 centres: HSE06's median error in a coupling's size was 7%, with 65 within 30%. DD-PBE0's was 7%, r²SCAN's 10% and PBEsol's 19%. HSE06's median error in 16 measured quadrupole couplings' sizes was 8%, and 58 of 71 centres had the point group of their source's model. Signs weren't checked, and many of the measured values were read from abstracts or from others' tables. Another 8 measured centres have no finished calculation.", "known_error": "In tests in HSE06 on a few centres, the largest coupling of the atom with the most spin changed by up to 7% in a cell twice as large (5 centres, in SiC, AlN, Si₃N₄ and HfO₂), by up to 3% with a higher cutoff and finer grids (9 centres), and by under 1% when relaxed further (10). In the first two of those tests, weaker couplings changed by up to 11% and 6%. All of those were at the Γ point. For five more centres in smaller cells of InGaZnO₄, In₂O₃ and ZnO, three of them at a mean-value point, the higher cutoff and finer grids changed none by over 4%. In narrower gaps the spin reaches further, and the errors are larger: for Se⁺ in Si, in PBEsol, 512 sites on a mesh changed the nearest Si's coupling by about 20%, and a weaker one by over a factor of two. Each PAW file was tested on a few small radicals or free ions, against all-electron X2C in PySCF in the same functional, with the coupling's operator by our own code. Each isotope below has VASP's error in a for the worst test with s-like spin, and for the worst with pure p or d spin, whose a comes from polarisation alone, where there was such a test. Those errors are percentages of the all-electron HSE06 value, and a positive one lies on the side away from zero. With p or d spin, much of r²SCAN's and PBEsol's difference from HSE06 in a is this error in the core's treatment, so b and the atoms' spins compare the functionals more fairly. The field gradients weren't tested in that way. Quadrupole couplings of B, Zn, Ga, Ge and In may be somewhat off. Searching 61 defects again, with three times the random moves, found a lower state at 7 of their 183 stable charges (4%).", "definitions": "Couplings are for H = S·A·I, with the state's whole spin S, and include the sign of the isotope's magnetic moment. The isotropic part a is the contact term. The axial part b is half of the dipolar principal value of largest size, so an axial tensor has a + 2b along its axis and a − b across it. At g = 2, 28.0 MHz splits a line by 1 mT. Vzz is the electric field gradient's principal value of largest size, and η is |Vxx − Vyy|/|Vzz|. In the methods other than HSE06, b and Vzz are from the principal values whose axes lie nearest to HSE06's. An atom's spin is the net spin, in electrons, of all the space that is nearer to it than to any other atom, so a vacancy's is shared among its neighbours. The parts by angular momentum are those within its PAW sphere, which misses much of a diffuse orbital and can take in some of a neighbour's. Places are in Å from the defect's middle. They and the axes are in the Cartesian frame of the primitive cell below. A small v is a vacancy.", "notes": ["In HSE06 15% of the net spin lies on the half of the cell's atoms that are furthest from the defect and from its main spins, so its couplings probably depend on the cell's size.", "In DD-PBE0 and PBEsol the spin has clearly less symmetry than the point group given, so the values there are means over unlike nuclei or directions."], "structure_in_HSE06": {"in_words": "One S lies on a 4-fold site of C, with 4 Si at 2.16 to 2.25 Å and 1 F at 2.26 Å. One F lies between the sites, with 3 Si at 1.88 to 1.95 Å, 1 S at 2.26 Å and 5 C at 2.29 to 2.36 Å. Those two atoms are 2.26 Å apart.", "atoms_as_element_x_y_z_spin": ["S 0.01 0.92 0.65 0.02", "F -0.01 -0.92 -0.65 0.00", "Si 0.00 0.71 -1.59 0.00", "Si -1.53 -1.90 -1.35 0.00", "Si 1.53 -1.90 -1.35 0.00", "Si 0.00 2.97 1.35 0.18", "Si 1.77 -0.27 1.27 0.03", "Si -1.76 -0.26 1.27 0.03", "C -1.62 -1.98 0.59 0.00", "C 1.61 -1.97 0.59 0.00", "C -1.63 -0.11 -2.08 0.00", "C 1.62 -0.11 -2.08 0.00", "C 0.00 -2.85 -2.02 0.00"]}, "spin_on_all_atoms_by_element": {"HSE06": {"C": 0.26, "F": 0.0, "S": 0.02, "Si": 0.71}, "DD-PBE0": {"C": 0.26, "F": 0.0, "S": 0.02, "Si": 0.71}, "r²SCAN": {"C": 0.26, "F": 0.0, "S": 0.02, "Si": 0.71}, "PBEsol": {"C": 0.28, "F": 0.0, "S": 0.03, "Si": 0.69}, "PBEsol on the mesh": {"C": 0.31, "F": 0.0, "S": 0.02, "Si": 0.67}}, "isotopes": {"³³S": {"I": "3/2", "γ/2π_MHz/T": 3.272, "Q_barn": -0.0678, "natural_abundance_percent": 0.76, "tests_on_radicals": {"with s-like spin": {"all_electron_a_in_HSE06_MHz": 230, "VASP's_error_percent": {"HSE06": 1, "r²SCAN": -3, "PBEsol": 3}}, "with pure p spin": {"all_electron_a_in_HSE06_MHz": 34.3, "VASP's_error_percent": {"HSE06": -1, "r²SCAN": -18, "PBEsol": 18}}, "VASP's_error_in_b_in_HSE06_percent": 0}}, "¹⁹F": {"I": "1/2", "γ/2π_MHz/T": 40.078, "natural_abundance_percent": 100.0, "tests_on_radicals": {"with s-like spin": {"all_electron_a_in_HSE06_MHz": 999, "VASP's_error_percent": {"HSE06": -1, "r²SCAN": 7, "PBEsol": 0}}, "with pure p spin": {"all_electron_a_in_HSE06_MHz": 153, "VASP's_error_percent": {"HSE06": 32, "r²SCAN": 205, "PBEsol": 59}}, "VASP's_error_in_b_in_HSE06_percent": 1}}, "²⁹Si": {"I": "1/2", "γ/2π_MHz/T": -8.465, "natural_abundance_percent": 4.6832, "tests_on_radicals": {"with s-like spin": {"all_electron_a_in_HSE06_MHz": -416, "VASP's_error_percent": {"HSE06": 1, "r²SCAN": -5, "PBEsol": 2}}, "with pure p spin": {"all_electron_a_in_HSE06_MHz": -145, "VASP's_error_percent": {"HSE06": 3, "r²SCAN": -15, "PBEsol": 8}}, "VASP's_error_in_b_in_HSE06_percent": -1}}, "¹³C": {"I": "1/2", "γ/2π_MHz/T": 10.708, "natural_abundance_percent": 1.07, "tests_on_radicals": {"with s-like spin": {"all_electron_a_in_HSE06_MHz": 288, "VASP's_error_percent": {"HSE06": 1, "r²SCAN": 9, "PBEsol": 5}}, "with pure p spin": {"all_electron_a_in_HSE06_MHz": 83.2, "VASP's_error_percent": {"HSE06": 5, "r²SCAN": 40, "PBEsol": 19}}, "VASP's_error_in_b_in_HSE06_percent": 3}}}, "about_the_shells": "No symmetry was imposed on the runs. The approximate point group has those of the crystal's operations that keep the nearby atoms within 0.07 Å (0.2 Å in a flexible network, if its bonds match), and the main spins and their couplings within 15%, in HSE06 or on a mesh if one was run. Spins and tensors are averaged over it, since the supercell and its k-point often have less symmetry than the defect. Where they split like nuclei by more than that, the group found is too low. A shell is the nuclei of one element that lie about as far from the defect's middle and whose principal values match within about 5% of the largest, by symmetry or by chance. Its values are their mean, and its place, neighbours and axis are those of one of them. Only the defect's own atoms, those with the most spin and the most strongly coupled are given, and none that lies nearly as close to the defect's image in the next cell. The values are for one frozen structure, whose spin can be gathered on fewer atoms than ESR finds. A real centre that hops or tunnels between like distortions shows their average, and one on another of the host's sites may differ.", "approximate_point_group": "Cs", "shells": [{"nucleus": "³³S", "count": 1, "role": "the defect's own", "place_Å": "0.01 0.92 0.65", "from_the_nearest_atom_with_the_most_spin_Å": 2.16, "neighbours": "4 Si at 2.16 to 2.25 Å and 1 F at 2.26 Å", "spin_on_each_atom": {"HSE06": 0.023, "DD-PBE0": 0.024, "r²SCAN": 0.022, "PBEsol": 0.025, "PBEsol on the mesh": 0.021}, "spin_in_its_sphere_in_HSE06": {"s": 0.009, "p": 0.006, "d": 0.002}, "isotropic_a_MHz": {"HSE06": 53.3, "DD-PBE0": 53.0, "r²SCAN": 49.5, "PBEsol": 51.1, "PBEsol on the mesh": 42.6}, "axial_b_MHz": {"HSE06": 2.0, "DD-PBE0": 1.93, "r²SCAN": 2.02, "PBEsol": 1.69, "PBEsol on the mesh": 1.68}, "principal_values_in_HSE06_MHz": [57.3, 51.8, 50.7], "axis_of_b_in_HSE06": "0.00 0.21 0.98", "quadrupole_coupling_eQVzz/h_MHz": {"HSE06": 5.5, "DD-PBE0": 5.22, "r²SCAN": 5.47, "PBEsol": 4.74, "PBEsol on the mesh": 4.94}, "η_in_HSE06": 0.11}, {"nucleus": "¹⁹F", "count": 1, "role": "the defect's own", "place_Å": "-0.01 -0.92 -0.65", "from_the_nearest_atom_with_the_most_spin_Å": 4.38, "neighbours": "3 Si at 1.88 to 1.95 Å", "spin_on_each_atom": {"HSE06": 0.004, "DD-PBE0": 0.004, "r²SCAN": 0.004, "PBEsol": 0.004, "PBEsol on the mesh": 0.004}, "spin_in_its_sphere_in_HSE06": {"p": 0.001}, "isotropic_a_MHz": {"HSE06": 4.22, "DD-PBE0": 3.36, "r²SCAN": 4.7, "PBEsol": 1.8, "PBEsol on the mesh": 3.01}, "core's_part_of_a_in_HSE06_MHz": -1.6, "axial_b_MHz": {"HSE06": 3.01, "DD-PBE0": 2.91, "r²SCAN": 2.94, "PBEsol": 2.59, "PBEsol on the mesh": 2.92}, "principal_values_in_HSE06_MHz": [10.2, 1.37, 1.05], "axis_of_b_in_HSE06": "0.00 0.76 0.65"}, {"nucleus": "²⁹Si", "count": 1, "role": "the one with the most spin in HSE06", "place_Å": "0.00 2.97 1.35", "neighbours": "3 C at 1.84 to 1.85 Å and 1 S at 2.16 Å", "spin_on_each_atom": {"HSE06": 0.181, "DD-PBE0": 0.169, "r²SCAN": 0.192, "PBEsol": 0.136, "PBEsol on the mesh": 0.138}, "spin_in_its_sphere_in_HSE06": {"s": 0.006, "p": 0.059, "d": 0.017}, "isotropic_a_MHz": {"HSE06": -41.7, "DD-PBE0": -36.7, "r²SCAN": -49.5, "PBEsol": -30.6, "PBEsol on the mesh": -35.6}, "axial_b_MHz": {"HSE06": -20.9, "DD-PBE0": -19.6, "r²SCAN": -22.0, "PBEsol": -16.0, "PBEsol on the mesh": -16.0}, "principal_values_in_HSE06_MHz": [-83.4, -20.9, -20.7], "axis_of_b_in_HSE06": "0.00 0.94 0.34"}, {"nucleus": "¹³C", "count": 1, "place_Å": "0.00 2.55 3.15", "from_the_nearest_atom_with_the_most_spin_Å": 1.84, "neighbours": "4 Si at 1.84 to 1.88 Å", "spin_on_each_atom": {"HSE06": 0.027, "DD-PBE0": 0.026, "r²SCAN": 0.027, "PBEsol": 0.024, "PBEsol on the mesh": 0.024}, "spin_in_its_sphere_in_HSE06": {"s": 0.006}, "isotropic_a_MHz": {"HSE06": 48.9, "DD-PBE0": 46.8, "r²SCAN": 51.9, "PBEsol": 40.8, "PBEsol on the mesh": 40.2}, "core's_part_of_a_in_HSE06_MHz": 1.46, "axial_b_MHz": {"HSE06": 0.63, "DD-PBE0": 0.6, "r²SCAN": 0.75, "PBEsol": 0.56, "PBEsol on the mesh": 0.68}, "principal_values_in_HSE06_MHz": [50.1, 48.4, 48.1], "axis_of_b_in_HSE06": "0.00 -0.31 0.95"}, {"nucleus": "¹³C", "count": 2, "place_Å": "3.07 2.53 3.06", "from_the_nearest_atom_with_the_most_spin_Å": 3.55, "neighbours": "4 Si at 1.88 to 1.89 Å", "spin_on_each_atom": {"HSE06": 0.005, "DD-PBE0": 0.005, "r²SCAN": 0.005, "PBEsol": 0.006, "PBEsol on the mesh": 0.007}, "spin_in_its_sphere_in_HSE06": {"s": 0.004}, "isotropic_a_MHz": {"HSE06": 27.9, "DD-PBE0": 28.3, "r²SCAN": 26.7, "PBEsol": 29.6, "PBEsol on the mesh": 35.9}, "core's_part_of_a_in_HSE06_MHz": 0.9, "axial_b_MHz": {"HSE06": 0.15, "DD-PBE0": 0.14, "r²SCAN": 0.14, "PBEsol": 0.11, "PBEsol on the mesh": 0.15}, "principal_values_in_HSE06_MHz": [28.2, 27.9, 27.7], "axis_of_b_in_HSE06": "0.85 -0.21 0.49"}, {"nucleus": "²⁹Si", "count": 2, "caution": "Some of these results are doubtful; see the notes after them.", "place_Å": "-3.09 2.54 1.17", "from_the_nearest_atom_with_the_most_spin_Å": 3.12, "neighbours": "4 C at 1.87 to 1.89 Å", "spin_on_each_atom": {"HSE06": 0.016, "DD-PBE0": 0.016, "r²SCAN": 0.016, "PBEsol": 0.016, "PBEsol on the mesh": 0.015}, "spin_in_its_sphere_in_HSE06": {"s": 0.003, "p": 0.004, "d": 0.002}, "isotropic_a_MHz": {"HSE06": -22.1, "DD-PBE0": -22.5, "r²SCAN": -22.5, "PBEsol": -23.7, "PBEsol on the mesh": -11.8}, "axial_b_MHz": {"HSE06": -1.4, "DD-PBE0": -1.4, "r²SCAN": -1.52, "PBEsol": -1.28, "PBEsol on the mesh": -1.26}, "principal_values_in_HSE06_MHz": [-24.9, -20.8, -20.5], "axis_of_b_in_HSE06": "-0.35 0.02 0.93", "notes_on_the_results": {"caution": ["Between the one k-point and the mesh, PBEsol differs by over a third in this shell's largest hyperfine coupling, so every method is rough there."]}}, {"nucleus": "²⁹Si", "count": 1, "caution": "Some of these results are doubtful; see the notes after them.", "place_Å": "0.00 -2.82 1.19", "from_the_nearest_atom_with_the_most_spin_Å": 5.79, "neighbours": "4 C at 1.88 to 1.92 Å", "spin_on_each_atom": {"HSE06": 0.009, "DD-PBE0": 0.01, "r²SCAN": 0.008, "PBEsol": 0.012, "PBEsol on the mesh": 0.009}, "spin_in_its_sphere_in_HSE06": {"s": 0.003, "p": 0.002, "d": 0.001}, "isotropic_a_MHz": {"HSE06": -23.6, "DD-PBE0": -25.5, "r²SCAN": -23.2, "PBEsol": -30.0, "PBEsol on the mesh": -11.6}, "axial_b_MHz": {"HSE06": -0.59, "DD-PBE0": -0.66, "r²SCAN": -0.62, "PBEsol": -0.75, "PBEsol on the mesh": -0.62}, "principal_values_in_HSE06_MHz": [-24.8, -23.1, -23.0], "axis_of_b_in_HSE06": "0.00 -0.30 0.96", "notes_on_the_results": {"caution": ["Between the one k-point and the mesh, PBEsol differs by over a third in this shell's largest hyperfine coupling, so every method is rough there."]}}, {"nucleus": "²⁹Si", "count": 1, "place_Å": "0.00 4.35 3.71", "from_the_nearest_atom_with_the_most_spin_Å": 2.73, "neighbours": "4 C at 1.88 to 1.89 Å", "spin_on_each_atom": {"HSE06": 0.051, "DD-PBE0": 0.049, "r²SCAN": 0.052, "PBEsol": 0.042, "PBEsol on the mesh": 0.039}, "spin_in_its_sphere_in_HSE06": {"p": 0.005, "d": 0.01}, "isotropic_a_MHz": {"HSE06": 4.96, "DD-PBE0": 4.42, "r²SCAN": 5.58, "PBEsol": 1.16, "PBEsol on the mesh": 1.25}, "axial_b_MHz": {"HSE06": -2.14, "DD-PBE0": -2.09, "r²SCAN": -2.11, "PBEsol": -1.86, "PBEsol on the mesh": -1.63}, "principal_values_in_HSE06_MHz": [7.12, 7.09, 0.67], "axis_of_b_in_HSE06": "0.00 0.21 0.98"}], "agreement_between_methods": {"about": "Each is against HSE06. The overlap is 1 − Σ|s − s′|/Σ(|s| + |s′|) over all atoms, and is 1 where their spins are the same. The counts and the mean are over the shells above that have a principal value of 5 MHz or more in HSE06, and the mean is of the changes' sizes, in the principal value whose axis lies nearest to that of HSE06's largest.", "DD-PBE0": {"overlap_of_the_atoms'_spins": 0.97, "shells_with_the_same_sign_of_a": "8 of 8", "same_strongest_shell": true, "mean_change_in_the_largest_principal_value_percent": 5}, "r²SCAN": {"overlap_of_the_atoms'_spins": 0.98, "shells_with_the_same_sign_of_a": "8 of 8", "same_strongest_shell": true, "mean_change_in_the_largest_principal_value_percent": 6}, "PBEsol": {"overlap_of_the_atoms'_spins": 0.91, "shells_with_the_same_sign_of_a": "8 of 8", "same_strongest_shell": true, "mean_change_in_the_largest_principal_value_percent": 22}}, "host_crystal": {"space_group": "P6_3mc", "primitive_cell_Å": ["3.0779 0.0000 0.0000", "-1.5390 2.6655 0.0000", "0.0000 0.0000 10.0772"], "supercell_matrix": [[0, 4, 0], [2, -1, -1], [-5, -2, 0]], "nearest_image_Å": 12.3}, "run_times": ["a rough start in PBEsol or PBEsol+U, an HSE06 relaxation, and the couplings in HSE06 and then in the three other methods, and in PBEsol on a mesh, in VASP (161 atoms): 4,975 s on 16 vCPUs (AMD EPYC)."]}